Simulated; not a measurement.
{"formula": "V4Cr2Ge3C3", "space_group": "C2/c", "property": "altermagnetism and spin splitting", "method": {"name": "r²SCAN", "program": "dft", "known_error": "Its classing of a given order agreed with a second analysis for all 137 antiferromagnets in our tests, so it is as sure as the calculated order and structure."}, "notes": ["In the calculated order, spins are opposed in all of the Cr–Cr pairs at 2.72 Å and in none at 3.90 Å. The real crystal's pattern can be another.", "The remaining notes are on the crystal's structure and ground state.", "r²SCAN puts the magnetic metals Cr, Fe and Co too low in energy beside many of their compounds, so one that has been made can seem unstable, most of all where that element is among its competing phases.", "r²SCAN can give a metal moments that are too large, or that the real one lacks, and can choose the wrong order."], "structure": {"cell": {"a": 8.958, "b": 5.175, "c": 12.45, "beta": 103.91}, "sites": [["V", "8f", 0.1138, 0.0867, 0.0885], ["V", "8f", 0.2223, 0.0821, 0.4112], ["Cr", "8f", 0.0519, 0.4183, 0.9115], ["Ge", "4e", 0, 0.9084, 0.25], ["Ge", "8f", 0.1636, 0.4196, 0.2502], ["C", "4c", 0.25, 0.25, 0], ["C", "8f", 0.0846, 0.2469, 0.5001]], "relaxed_in": "r²SCAN", "starting_structure": "a calculated one from the Open Quantum Materials Database"}, "values": {"is_altermagnet": false, "largest_spin_moment_within_a_sphere_μB": 1.73, "best_other_order_less_best_altermagnet_meV_per_magnetic_atom": -110}, "ground_state": {"method": "r²SCAN", "program": "dft", "energy_above_hull_meV_per_atom": 31, "magnetic_order": "antiferromagnetic"}, "notes_on_the_results": {"notes": ["It isn't an altermagnet, since a translation takes one spin's atoms to the other's, which makes the two spins' bands the same at every k-point. Of the orders that were searched, the best altermagnet lies 110 meV per Cr higher. That compares the best order of each sort on the structure and k-points of the search's rougher runs, and so leaves out what each gains by relaxing."]}}